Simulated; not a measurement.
{"formula": "Mg2Zn15Ga2", "space_group": "R-3m", "property": "orbital make-up of the electronic states", "method": {"name": "r²SCAN, with Löwdin's projections of the states", "program": "our DFT code", "known_error": "In our tests on 61 crystals, our DFT code and VASP agreed within 0.05 eV on a centre and 1 point on a share nine times in ten, but another choice of orbitals often changes a share by 10 to 60% of itself, and typically moves a centre by 0.1 eV, or by 0.3 for an early metal's d and 0.7 for a metal's p."}, "notes": ["Our DFT code projects the states on free atoms' orbitals, made orthogonal by Löwdin's method, and our own script averages over energy, so counts and shares are approximate.", "A shell's centre is the mean energy of the middle 80% of its filled states, over all its element's atoms, and its marks are the means around their 10% and 90% points. Its count includes its share of the bonds, so a formally empty shell has one too.", "In our tests against measurement (in arXiv:1505.05245 and arXiv:2007.11150), r²SCAN put the d states of Zn and Cd 1.6 to 3.2 eV too high.", "Energies are from the Fermi level, and states are counted down to −17 eV. A shell may have gaps between its marks, so its centre is a mean and needn't be a level. Weight in a distant band can pull a mark far out, and the centre too.", "Densities of states are of both spins, and are converged to about 5%, except beside narrow peaks and in dips. Those at the Fermi level are averaged over about 0.1 eV, so beside a steep edge they take in its tail."], "caution": "Some of these results are doubtful; see the notes after them.", "values": {"filled_shells": {"Zn 3d": {"electrons_per_atom": 10.0, "centre_eV": -8.0, "lower_mark_eV": -8.7, "upper_mark_eV": -7.4}, "Ga 4s": {"electrons_per_atom": 1.5, "centre_eV": -6.46, "lower_mark_eV": -10.1, "upper_mark_eV": -2.1}, "Ga 4p": {"electrons_per_atom": 3.2, "centre_eV": -3.75, "lower_mark_eV": -8.6, "upper_mark_eV": -0.7}}, "states_at_the_fermi_level_per_eV_per_atom": 0.25, "mean_states_per_eV_per_atom_in_ranges_from_the_fermi_level": {"−1.5 to 0 eV": 0.27, "−0.3 to 0 eV": 0.26, "0 to 0.3 eV": 0.21, "0 to 1.5 eV": 0.25}, "shares_at_the_fermi_level_percent": {"Ga 4p": 16, "Ga 4s": 3, "Zn 3d": 2, "the rest": 79}, "states_at_the_fermi_level_per_eV_per_atom_of_its_element": {"Zn 3d": 0.007, "Ga 4s": 0.069, "Ga 4p": 0.38}}, "structure": {"cell": {"a": 8.885, "c": 12.939}, "sites": [["Mg", "6c", 0, 0, 0.3593], ["Zn", "9d", 0.5, 0, 0.5], ["Zn", "18f", 0.3301, 0, 0], ["Zn", "18h", 0.1648, 0.8352, 0.4978], ["Ga", "6c", 0, 0, 0.0969]], "relaxed_in": "r²SCAN", "starting_structure": "a calculated one from the Alexandria database"}, "ground_state": {"method": "r²SCAN", "program": "our DFT code", "energy_above_hull_meV_per_atom": 39, "magnetic_order": "none"}, "notes_on_the_results": {"notes": ["Within 1.5 eV of the Fermi level the density of states, per eV and atom and averaged over about 0.1 eV, is highest (0.35) at the upper end of that range. Within 1.5 eV of the Fermi level it is lowest (0.18) at +0.75 eV.", "The rest of the states lies in shells that aren't named, such as most elements' outer s, or in no orbital, as between the atoms. At the Fermi level it is so large that the named shells are a poor description. Most metals' empty p shells aren't projected on, so their neighbours' counts and shares take in part of that weight."]}, "run_times": {"this_property": ["Our DFT code, r²SCAN single point with density of states (19 atoms, 6×6×6 k-mesh, 10×10×10 k-mesh for the density of states): 53 s on 16 vCPUs (Intel Xeon)."]}}